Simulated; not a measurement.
{"formula": "VO(PO4)", "space_group": "P4/n", "property": "electric field gradients and quadrupole couplings", "method": {"name": "r²SCAN+rVV10", "program": "dft", "known_error": "In our tests on 74 crystals, 83 quadrupole couplings of various elements lay typically 10% from the measured ones, and within 25% four times in five, though small ones can be far off."}, "notes": ["The gradients are for atoms at rest. Vzz is the tensor's principal value of largest size. A coupling is the size of eQVzz/h, for the isotope's tabulated quadrupole moment Q (Stone, IAEA, INDC(NDS)-0833, 2021). A site's number counts its element's sites in the structure's order.", "The remaining notes are on the crystal's structure and ground state.", "In our tests on thirteen oxides of pentavalent V, the gap in r²SCAN was from 13% narrower than the measured one to 30% wider, and more often wider."], "structure": {"origin_choice": 2, "cell": {"a": 6.006, "c": 4.243}, "sites": [["V", "2c", 0.25, 0.25, 0.2958], ["P", "2a", 0.25, 0.75, 0], ["O", "2c", 0.25, 0.25, 0.6671], ["O", "8g", 0.05, 0.6961, 0.7903]], "relaxed_in": "r²SCAN+rVV10", "starting_structure": "a calculated one from the Materials Project"}, "values": {"sites": {"V": {"Vzz_1e21_V_per_m2": 1.04, "asymmetry": 0.0, "Vzz_axis": "along c (towards a neighbouring O)", "isotope": "51V", "quadrupole_coupling_size_MHz": 1.31, "highest_NQR_line_MHz": 0.28}, "P": {"Vzz_1e21_V_per_m2": 0.97, "asymmetry": 0.0}, "O1": {"Vzz_1e21_V_per_m2": 0.56, "asymmetry": 0.0, "isotope": "17O", "quadrupole_coupling_size_MHz": 0.344, "highest_NQR_line_MHz": 0.103}, "O2": {"Vzz_1e21_V_per_m2": 10.3, "asymmetry": 0.12, "isotope": "17O", "quadrupole_coupling_size_MHz": 6.38, "highest_NQR_line_MHz": 1.91}}}, "ground_state": {"method": "r²SCAN+rVV10", "program": "dft", "energy_above_hull_meV_per_atom": 0, "magnetic_order": "none"}, "notes_on_the_results": {"notes": ["By Löwdin's projections, V's d orbitals hold 3.15 electrons, and dxy + dx²−y² − (dxz + dyz)/2 − dz² is −0.38, with z along the axis of Vzz. These counts move charge from anions to cations, so they compare only between sites with like neighbours, and to about 0.03 electron. A positive imbalance makes Vzz more positive, but uneven p orbitals, which aren't counted, often outweigh it."]}, "run_times": {"this_property": ["r²SCAN+rVV10 single point with electric field gradients (14 atoms, 216 k-points): 10 s on 4 vCPUs (AMD EPYC).", "r²SCAN+rVV10 single point (14 atoms, 216 k-points): 13 s on 4 vCPUs (AMD EPYC).", "Together these used 92 vCPU-seconds."]}}